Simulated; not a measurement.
{"step": "Si–O + H₂O → Si–OH + H–O", "site": "one of the stack's own Si–O bonds", "place": "1.3 Å into the amorphous SiO₂ from interface 1, amorphous HfO₂ under amorphous SiO₂", "stack": "amorphous HfO₂ on amorphous SiO₂", "series": ["the reactions of one bond (at Si134–O83, one of the stack's own Si–O bonds) in a stack of amorphous HfO₂ on amorphous SiO₂, by the reagent", "the step X–Y + H₂O → X–OH + H–Y (X and Y are the bond's own atoms), at the bonds of one interface in a stack of amorphous HfO₂ on amorphous SiO₂, at interface 1, amorphous HfO₂ under amorphous SiO₂"], "model": "The clean cell has 225 atoms and is 11.0 × 11.0 Å in the plane. It repeats 12 Å of amorphous HfO₂ and 12 Å of amorphous SiO₂, with no vacuum. The periodic stack has 12 Å of amorphous HfO₂ and 12 Å of amorphous SiO₂, with two abrupt interfaces and no hydrogen. Both glasses were melted and quenched together, with walls to keep their cations from mixing, on the learned potential NEP89, and then annealed on the learned potential PET-MAD, while a restraint kept the layers from polarising along the normal. This one was chosen from 12 that r²SCAN relaxed, by their energies, gaps, built-in fields and odd coordinations. r²SCAN aged it by keeping whichever of 441 local disturbances lowered it, and relaxed its atoms and its period at a fixed area. It is one model of many possible local structures.", "method": "Plane-wave PAW DFT in our DFT code, with waves that fade out about a cutoff of 510 eV and end at 561, the one k-point (¼, ¼, ¼) and 0.01 eV of Gaussian smearing. A model of springs sketched routes for this step, with its possible partners and the sides from which they meet. A learned potential followed those, and proposed 4 routes. The meta-GGA r²SCAN took a single point at each one's top, and relaxed the ends of each, with all atoms free in a fixed lattice. It ran a climbing-image nudged elastic band of five inner images on 2 of them, and the one with about the lowest top is given, with a preference for the named bonds and for low ends. The screened hybrid HSE06 then relaxed that route's ends and band again. The values in the double range-separated hybrid HISS are single points on HSE06's structures. The values in r²SCAN+rVV10 and the GGA RPBE are single points on r²SCAN's structures. The periodic images of each stage's fitted dipole are removed by this study's own model of layered dielectrics. Every functional's start, top and end were solved with a search for lower electronic states. This is one step at one site of one model, and another mechanism can be lower. The energies have no vibrations, tunnelling or temperature.", "known_errors": "Against 10 measured activation energies of H₂'s reaction with dangling bonds and of the H's loss, with zero-point terms, HSE06 was 0.35 eV off on average (16% of their size). That missed our marks, but beat predicting no change between like cases. The others' mean misses were: HISS 0.36 eV (17%), r²SCAN 0.39 eV (18%). At the Si and Ge of a channel, its barriers counted from H₂ in the gas were on average 0.33 eV too low (21%), and its energies to free an H atom 0.48 eV too high (18%). Some of the measured barriers count from H₂ dissolved in the oxide, which could move that first error by 0.1 eV (6%) either way. Those are all in Si, SiGe, SiC or SiO₂, and no other material's, passivant's or step's energy was checked. In 162 cases drawn at random, a wider search from another seed found a top over 0.1 eV lower in r²SCAN for 11, by up to 1.05 eV (65% of its barrier). In 124 cases, VASP's r²SCAN barrier on the same structures differed by 0.01 eV on average (0.9%).", "notes": ["The two paths differ in whether Hf1–O226 and Hf19–O226 change, so some of the functionals' spread may come from that."], "conventions": "The reaction energy is the end's less the start's. Each is this route's own local minimum, with the reactants or the products side by side, and their lowest form can lie well under it. Atoms keep their numbers in the clean stack, but for added ones and the site's own H, which follow those, and z runs across the layers. Each near atom is given in one periodic image, so a bond may cross the cell's edge. An IAO charge is an atom's charge in our DFT code's intrinsic atomic orbitals.", "bonds_in_HSE06": {"broken": ["Hf1–O226", "Hf19–O226", "O83–Si134", "O226–H228"], "formed": ["Hf23–O226", "O83–H228", "Si134–O226"]}, "barrier_eV": {"HSE06": 3.81, "HISS": 3.94, "r²SCAN": 3.55, "r²SCAN+rVV10": 3.51, "RPBE": 3.64}, "reverse_barrier_eV": {"HSE06": 1.0, "HISS": 1.03, "r²SCAN": 0.98, "r²SCAN+rVV10": 0.96, "RPBE": 1.15}, "reaction_energy_eV": {"HSE06": 2.81, "HISS": 2.91, "r²SCAN": 2.57, "r²SCAN+rVV10": 2.55, "RPBE": 2.49}, "eV over the neutral site alone and H₂O in the gas": {"start": {"HSE06": -0.3, "HISS": -0.36, "r²SCAN": -0.34, "r²SCAN+rVV10": -0.59, "RPBE": 0.37}, "top": {"HSE06": 3.51, "HISS": 3.58, "r²SCAN": 3.21, "r²SCAN+rVV10": 2.92, "RPBE": 4.01}, "end": {"HSE06": 2.52, "HISS": 2.55, "r²SCAN": 2.23, "r²SCAN+rVV10": 1.96, "RPBE": 2.86}}, "agreement_of_the_functionals": {"spread_of_the_barrier": "0.43 eV, or 11% of HSE06's barrier", "all_give_the_reaction_energy_one_sign": true}, "paths": {"HSE06": {"distance_along_it_angstrom": [0.0, 3.3, 4.89, 8.12, 11.04, 14.03, 16.6], "uncorrected_energy_eV": [0.0, 0.22, 0.29, 0.48, 2.97, 3.81, 2.81], "lengths_angstrom": {"Hf1–O226": [2.65, 3.78, 3.31, 4.59, 5.47, 5.32, 4.7], "Hf19–O226": [2.44, 3.76, 3.26, 4.45, 4.86, 4.56, 4.09], "Hf23–O226": [3.61, 3.89, 3.87, 3.88, 3.59, 3.1, 2.24], "O83–Si134": [1.66, 1.66, 1.66, 1.68, 2.35, 3.24, 3.24], "O83–H228": [3.08, 4.27, 4.38, 2.6, 2.46, 0.99, 0.96], "Si134–O226": [4.72, 4.12, 4.5, 3.33, 1.72, 1.63, 1.65], "O226–H228": [0.98, 0.96, 0.97, 0.98, 1.58, 1.5, 2.47]}}, "r²SCAN": {"distance_along_it_angstrom": [0.0, 2.18, 4.56, 7.57, 10.12, 12.69, 13.62], "uncorrected_energy_eV": [0.0, 0.05, 0.34, 2.97, 3.55, 2.64, 2.57], "lengths_angstrom": {"Hf23–O226": [3.88, 3.78, 3.88, 3.44, 3.4, 2.3, 2.24], "O83–Si134": [1.67, 1.67, 1.69, 2.6, 3.15, 3.16, 3.24], "O83–H228": [3.03, 4.22, 2.55, 2.38, 0.97, 0.97, 0.97], "Si134–O226": [4.06, 3.96, 3.31, 1.73, 1.63, 1.65, 1.65], "O226–H228": [0.97, 0.97, 0.98, 1.23, 1.66, 2.48, 2.49]}}}, "hydrogen's_vibrations_in_r²SCAN": {"moving_atoms_with_all_others_held": ["H228"], "harmonic_modes_per_cm": {"start": [507, 1175, 3610], "top": ["579i", 1203, 3500], "end": [672, 858, 3622]}, "zero_point_energy_to_add_eV": {"barrier": {"H": -0.037, "D": -0.026}, "reverse_barrier": {"H": -0.028, "D": -0.02}, "reaction_energy": {"H": -0.009, "D": -0.006}}}, "rates": {"about": "Estimates as (kT/h) exp(−barrier/kT), with any zero-point term above, and with no entropy or tunnelling. They are for atoms that already lie as at that end, so the supply of a reactant isn't in them. A barrier under 0.15 eV has none, nor has a path with no top between its ends, or an end that is held or that lies over a dip. The isotope ratio is from the harmonic partition functions of the modes above. An error of 0.1 eV is a factor of 18 at 125 °C, and of 6 at 400 °C.", "forward at 125 °C": {"log10_per_second": {"HSE06": -34.8, "HISS": -36.5, "r²SCAN": -31.5, "r²SCAN+rVV10": -31.0, "RPBE": -32.7}, "spread_in_decades": 5.5, "rate_over_that_with_D_for_every_moving_H": 1.6}, "forward at 400 °C": {"log10_per_second": {"HSE06": -15.1, "HISS": -16.1, "r²SCAN": -13.2, "r²SCAN+rVV10": -12.9, "RPBE": -13.8}, "spread_in_decades": 3.2, "rate_over_that_with_D_for_every_moving_H": 1.5}, "reverse at 125 °C": {"log10_per_second": {"HSE06": 0.6, "HISS": 0.2, "r²SCAN": 0.9, "r²SCAN+rVV10": 1.1, "RPBE": -1.3}, "spread_in_decades": 2.4, "rate_over_that_with_D_for_every_moving_H": 1.5}, "reverse at 400 °C": {"log10_per_second": {"HSE06": 5.9, "HISS": 5.6, "r²SCAN": 6.0, "r²SCAN+rVV10": 6.2, "RPBE": 4.7}, "spread_in_decades": 1.5, "rate_over_that_with_D_for_every_moving_H": 1.4}}, "electrons_in_HSE06": {"gap of amorphous HfO₂, eV": 5.55, "start": {"iao_charges": {"O226": -0.69, "H227": 0.41, "H228": 0.41, "O83": -0.89, "Si134": 1.82}}, "top": {"iao_charges": {"O226": -0.84, "H227": 0.4, "H228": 0.37, "O83": -0.81, "Si134": 1.79}}, "end": {"iao_charges": {"O226": -0.81, "H227": 0.39, "H228": 0.4, "O83": -0.81, "Si134": 1.8}}}, "ends_in_HSE06": {"start": [{"atom": "O226", "bonds_angstrom": {"H227": 0.975, "H228": 0.977, "Hf19": 2.439, "Hf1": 2.647}, "bond_angles_degrees": [80.6, 92.3, 108.7, 116.9, 119.5, 128.1]}, {"atom": "H227", "bonds_angstrom": {"O226": 0.975}}, {"atom": "H228", "bonds_angstrom": {"O226": 0.977}}, {"atom": "O83", "bonds_angstrom": {"Si131": 1.65, "Si134": 1.655, "Hf23": 2.335}, "bond_angles_degrees": [112.7, 121.1, 126.2]}, {"atom": "Si134", "bonds_angstrom": {"O95": 1.599, "O58": 1.612, "O196": 1.613, "O83": 1.655}, "bond_angles_degrees": [102.9, 104.3, 105.4, 110.3, 111.5, 120.6]}], "end": [{"atom": "O226", "bonds_angstrom": {"H227": 0.986, "Si134": 1.649, "Hf23": 2.237}, "bond_angles_degrees": [113.7, 122.1, 122.7]}, {"atom": "H227", "bonds_angstrom": {"O226": 0.986}}, {"atom": "H228", "bonds_angstrom": {"O83": 0.962}}, {"atom": "O83", "bonds_angstrom": {"H228": 0.962, "Si131": 1.637, "Hf23": 2.691}, "bond_angles_degrees": [90.0, 117.1, 124.4]}, {"atom": "Si134", "bonds_angstrom": {"O58": 1.61, "O196": 1.618, "O95": 1.629, "O226": 1.649}, "bond_angles_degrees": [98.3, 99.7, 108.6, 110.4, 116.5, 120.6]}]}, "near_atoms_in_HSE06_angstrom": {"start": {"H228": [2.36, 2.28, -0.45], "O83": [0.12, 0.22, 0.0], "O226": [3.23, 1.91, -0.71], "H227": [3.92, 2.31, -0.15], "Si131": [1.23, -0.96, 0.3], "Si134": [-0.93, 0.72, 1.18], "O95": [-1.76, -0.61, 1.52], "Hf23": [-0.11, 1.42, -1.99], "O180": [-2.05, 0.4, -1.67], "O76": [2.33, -0.29, 1.29], "O61": [0.53, -2.17, 1.11], "O58": [-1.88, 1.79, 0.43], "O161": [0.51, 2.84, -0.69], "O71": [1.77, -1.29, -1.15], "Si153": [-2.97, 1.37, -0.74], "O47": [1.78, 1.26, -2.58], "O193": [-0.29, -0.32, -3.14], "O196": [-0.02, 1.43, 2.3], "Si125": [-2.8, -1.87, 1.49], "Hf19": [3.31, -0.19, -1.95], "O46": [-3.65, -1.99, 0.14], "Si148": [3.94, -0.55, 1.25], "O209": [4.35, -0.57, -0.29], "O192": [0.39, 3.98, 1.65], "O91": [-0.24, -3.28, -2.74], "Si155": [0.59, 2.88, 2.79], "Hf8": [0.7, -1.84, -3.91], "Hf1": [3.01, 2.84, -3.18], "O116": [4.79, 0.61, 1.97], "Si129": [-4.96, 1.41, 1.38], "O210": [3.74, 4.24, -2.02], "O44": [4.12, 4.97, 0.81], "O206": [5.44, 2.79, 0.8]}, "top, those over 0.1 Å from the start": {"H228": [0.0, 0.0, 0.0], "O83": [0.38, -0.52, -0.75], "O226": [0.32, 1.04, 1.03], "H227": [1.12, 0.66, 1.44], "Si131": [1.48, -1.4, 0.09], "Si134": [-1.18, 0.98, 1.66], "O180": [-1.91, 0.43, -1.58], "O76": [2.32, -0.42, 1.17], "O61": [0.62, -2.37, 1.04], "O58": [-2.02, 1.88, 0.63], "O161": [0.06, 2.91, -0.8], "O71": [2.45, -1.86, -1.06], "Si153": [-2.9, 1.37, -0.67], "O47": [2.0, 1.28, -2.29], "O193": [-0.17, -0.31, -3.29], "O196": [-0.76, 1.76, 3.02], "Hf19": [3.36, -0.3, -2.09], "O46": [-3.57, -2.02, 0.06], "Si148": [3.96, -0.38, 1.1], "O209": [4.27, 0.07, -0.41], "O192": [0.07, 3.94, 1.73], "O91": [-0.18, -3.37, -2.76], "Si155": [0.19, 3.13, 3.1], "Hf8": [0.68, -1.94, -4.05], "Si129": [-4.84, 1.38, 1.47], "O210": [3.76, 3.89, -1.78], "O206": [5.85, 2.9, 1.14]}, "end, those over 0.1 Å from the start": {"H228": [-0.67, -1.06, -0.57], "O83": [0.23, -1.07, -0.91], "O226": [0.24, 1.08, 0.27], "H227": [1.13, 0.82, 0.63], "Si131": [1.41, -1.49, 0.14], "Si134": [-0.98, 0.91, 1.36], "O95": [-1.55, -0.62, 1.34], "O180": [-1.97, 0.41, -1.47], "O76": [2.13, -0.3, 1.11], "O61": [0.67, -2.44, 1.18], "O58": [-2.08, 1.87, 0.69], "O161": [-0.08, 3.17, -1.01], "O71": [2.55, -1.84, -0.9], "Si153": [-2.98, 1.37, -0.6], "O47": [1.92, 1.27, -2.19], "O193": [-0.26, -0.24, -3.29], "O196": [-0.22, 1.48, 2.67], "Si125": [-2.66, -1.87, 1.41], "Hf19": [3.34, -0.28, -2.02], "O46": [-3.51, -2.06, 0.06], "Si148": [3.79, -0.31, 1.12], "O209": [4.19, 0.21, -0.34], "O192": [0.22, 3.85, 1.6], "Si155": [0.44, 2.98, 2.92], "Hf8": [0.64, -1.89, -3.99], "O116": [4.66, 0.69, 2.05], "Si129": [-4.96, 1.36, 1.49], "O210": [3.66, 3.93, -1.75], "O206": [5.75, 2.88, 1.12]}}, "other_routes_in_r²SCAN": ["Its top lies 1.95 eV under the given one's, and in it Si134–O196 also breaks, O83–Si134 doesn't change as named, O196–H228 also forms and O83–H228 doesn't change as named."], "run_times": ["r²SCAN relaxation in our DFT code (225 atoms): 109 s on 16 vCPUs (AMD EPYC).", "r²SCAN single point with a search for lower states in our DFT code, 4 runs (225 to 228 atoms): 203 to 336 s each on 16 vCPUs (AMD EPYC, Intel Xeon).", "sketches of the reaction's routes from a model of springs: 3 s on 2 vCPUs (AMD EPYC).", "searches for saddles and their ends with a learned potential, and not DFT (228 atoms): 53 s on one shared H100.", "r²SCAN single point in our DFT code, 4 runs (228 atoms): 51 to 95 s each on 16 vCPUs (AMD EPYC, Intel Xeon 6975P-C).", "r²SCAN relaxation of a reaction's end in our DFT code, 8 runs (228 atoms): 175 to 394 s each on 16 vCPUs (AMD EPYC, Intel Xeon, Intel Xeon 6975P-C).", "r²SCAN elastic band in our DFT code, 2 runs (228 atoms): 2,206 to 6,303 s each on 16 vCPUs (AMD EPYC, Intel Xeon).", "HSE06 relaxation in our DFT code (225 atoms): 633 s on 16 vCPUs (AMD EPYC).", "HSE06 single point with a search for lower states in our DFT code (225 atoms): 48 s on one H200.", "HSE06 relaxation of a reaction's end in our DFT code, 2 runs (228 atoms): 1,732 to 2,536 s each on 16 vCPUs (AMD EPYC, Intel Xeon).", "HSE06 elastic band in our DFT code (228 atoms): 8,864 s on 32 vCPUs (AMD EPYC 9755).", "HSE06 single point with a search for lower states in our DFT code, 3 runs (228 atoms): 48 to 49 s each on one H100.", "HISS single point with a search for lower states in our DFT code, 3 runs (228 atoms): 65 to 69 s each on one H100.", "HISS single point with a search for lower states in our DFT code (225 atoms): 75 s on one H200.", "RPBE single point with a search for lower states in our DFT code, 4 runs (225 to 228 atoms): 91 to 421 s each on 16 vCPUs (AMD EPYC, Intel Xeon).", "r²SCAN+rVV10 single point with a search for lower states in our DFT code, 4 runs (225 to 228 atoms): 117 to 377 s each on 16 vCPUs (AMD EPYC, AMD EPYC 9755, Intel Xeon).", "r²SCAN displacements of hydrogen in our DFT code, 3 runs (228 atoms): 242 to 376 s each on 16 vCPUs (Intel Xeon)."]}